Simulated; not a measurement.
{"formula": "ThMoB4", "space_group": "Cmmm", "property": "surface energy and work function", "of": {"face": "(0 1 0)", "termination": "Th, with 2 B at 0.41 Å beneath it as cut"}, "method": {"name": "r²SCAN on a slab", "program": "dft", "known_error": "In our r²SCAN tests on four faces of Fe and Ni, work functions were 0.25 to 1.0 eV too low, and Fe's mean surface energy matched measurement; other magnets' are untested."}, "notes": ["The slab was started in the crystal's magnetic order, and no other was tried at the face.", "The surface stress is rough: in our test on one face of a metal, it went from 0.8 to 1.9 N/m with the mesh and the thickness.", "The cut breaks 42.2 Th–B (2.79 to 2.88 Å), 14.1 Th–Mo (3.17 Å), 7.0 B–B (1.87 Å) and 7.0 Th–Th (3.88 Å) bonds per nm², for the two new faces together.", "The slab is bare and stoichiometric. A learned potential (PET-OMat) chose its cut and starting positions, from which r²SCAN relaxed it. A reconstruction may have been missed, and no other thickness was tried.", "The values leave out spin–orbit coupling."], "caution": "The crystal's structure or ground state is in some doubt; see the notes after the results.", "values": {"surface_energy_J_per_m2": 2.42, "work_function_eV": 2.95, "tensile_surface_stress_averaged_over_directions_N_per_m": 4.5, "outer_atoms_move_out_from_slab_middle_A": {"Th": 0.01}}, "structure": {"cell": {"a": 7.496, "b": 9.621, "c": 3.79}, "sites": [["Th", "4i", 0, 0.1981, 0], ["Mo", "4g", 0.3291, 0, 0], ["B", "4h", 0.1299, 0, 0.5], ["B", "4j", 0, 0.4103, 0.5], ["B", "8q", 0.2206, 0.3442, 0.5]], "relaxed_in": "r²SCAN", "starting_structure": "a measured one from the Crystallography Open Database", "slab": {"atoms": 36, "thickness_A": 14.4, "surface_cell": {"a": 3.79, "b": 7.5, "gamma": 90.0}}}, "ground_state": {"method": "r²SCAN", "program": "dft", "energy_above_hull_meV_per_atom": 0, "magnetic_order": "ferromagnetic", "kind_of_order_is_decided_in_this_method": false}, "notes_on_the_results": {"notes": ["The remaining notes are on the crystal's structure and ground state.", "The magnetic order is undecided, since the lowest states are too close to rank with confidence. DFT often gives a metal weak moments that the real one lacks, so this one's may not be real."]}, "run_times": {"this_property": ["The learned potential PET-OMat, first guess at the structure, which DFT may not use (12 atoms): 10 s on 4 vCPUs (AMD EPYC).", "The learned potential PET-OMat, screening and relaxations of candidate slabs, 4 runs (at most 96 atoms): from 27 s (1 face) to 2.5 min (12 faces) on 16 vCPUs, summing to 4.2 min.", "r²SCAN relaxation in a fixed cell, 4 runs (spin-polarised, cell with vacuum): from 54 s (36 atoms, 50 k-points, 5 steps) to 87 s (24 atoms, 60 k-points, 7 steps) on 16 vCPUs (AMD EPYC), summing to 4.6 min.", "r²SCAN single point, 7 runs: from 13 s (12 atoms, 1,485 k-points) to 72 s (36 atoms, 120 k-points, spin-polarised, cell with vacuum) on 16 vCPUs (AMD EPYC), summing to 4.7 min.", "Together these used 3.6 vCPU-hours.", "These runs were for 3 cuts of its faces together."]}}